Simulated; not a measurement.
{"formula": "K4Ru(NO2)6", "space_group": "R-3", "property": "refractive index and optical absorption", "method": {"name": "r²SCAN by independent particles, moved to HSE06's gap, without excitons, local fields, phonons or spin–orbit coupling", "program": "dft", "known_error": "In our tests on 54 crystals with direct gaps over 1.2 eV, it missed the refractive index measured below the gap by 3% on average, while Abbe numbers were about a quarter too high, and absorption near the edge was often only half the measured."}, "notes": ["If this gap lies between the filled and the empty d levels of Ru, excitations within that shell can absorb light far below it.", "The onsets share the error of HSE06's gap. In our tests on 13 compounds of Ru, Rh or Os without moments, to which it gave under 2.3 eV, HSE06's gap was always wider than the measured one, by 0.35 eV on average.", "Coordinates of k are in the reciprocal axes of the conventional cell.", "The remaining notes are on the crystal's structure and ground state.", "The gap in r²SCAN is typically 20 to 30% too narrow, by our tests."], "caution": "Some of these results are doubtful; see the notes after them.", "structure": {"cell": {"a": 7.41, "c": 22.289}, "sites": [["K", "6c", 0, 0, 0.1908], ["K", "6c", 0, 0, 0.38], ["Ru", "3a", 0, 0, 0], ["N", "18f", 0.0764, 0.5436, 0.6123], ["O", "18f", 0.0272, 0.7623, 0.7139], ["O", "18f", 0.0218, 0.7501, 0.9028]], "relaxed_in": "r²SCAN", "starting_structure": "a measured one from the Crystallography Open Database"}, "values": {"refractive_index_at_long_wavelengths": 1.74, "electronic_permittivity": 3.01, "refractive_index_at_589_nm": 1.8, "refractive_index_at_589_nm_by_polarisation": {"across c": 1.8, "along c": 1.79}, "birefringence_at_long_wavelengths": 0.012, "birefringence_at_589_nm": 0.012, "abbe_number": 16, "onset_of_direct_absorption_at_1_per_μm_eV": 4.06, "onset_above_band_gap_eV": 0.0, "onset_of_direct_absorption_at_10_per_μm_eV": 4.08, "direct_absorption_at_589_nm_per_μm": 0, "efficiency_of_an_ideal_solar_cell_0.5_μm_thick_by_direct_absorption_percent": 0.0}, "ground_state": {"method": "r²SCAN", "program": "dft", "energy_above_hull_meV_per_atom": 97, "magnetic_order": "none"}, "notes_on_the_results": {"notes": ["Every transition is moved up by 1.29 eV, which makes the least direct gap 4.06 eV, as in HSE06. That is also its band gap.", "The transition across r²SCAN's least direct gap, at the zone-boundary point k = (0, 0.5, 1), is weak: its Kane energy 2|p|²/m is 0.14 eV, as a mean over polarisations (0.06 across c and 0.30 along c). The first transition at that point whose mean Kane energy is 1 eV or more lies 2.35 eV higher. But absorption is strong just above that gap, so the transition across the least direct gap doesn't describe the edge.", "Up to 11 eV, the mean ε₂, smoothed, has 5 peaks, of which the lowest in energy and the most prominent are 7.1 at 4.2 eV, 2.2 at 5.6 eV, 4.6 at 6.3 eV and 8.0 at 6.8 eV.", "Spin–orbit coupling, which is left out, narrows the band gap by 0.07 eV, and may move the onsets by as much."]}, "run_times": {"this_property": ["HSE06 single point with band energies (23 atoms, 25 k-points, bands at 3 k-points): 29 s on 16 vCPUs (AMD EPYC).", "r²SCAN single point with independent-particle optics, 2 runs (23 atoms, 4×4×4 k-mesh): 18 s (1 k-point for the optics, 43 empty bands) and 17 min (79 empty bands) on 4 vCPUs (AMD EPYC).", "Together these used 77 vCPU-minutes."]}}